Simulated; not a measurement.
{"formula": "Zn2InPN4", "space_group": "Pmn2_1", "property": "surface energy and band edges", "of": {"face": "(1 1 0)", "termination": "In, with N at 0.18 Å beneath it as cut"}, "method": {"name": "r²SCAN on a slab, with HSE06 for the band edges that are marked so", "program": "dft", "known_error": "In our tests on ten faces, ionisation energies were on average 0.4 eV off in HSE06 and 0.8 in r²SCAN, and up to 1.1 and 1.7 too low (MgO), and seven faces' affinities 0.3 and 0.4 eV off on average, and up to 0.9 and 1.2; the surface energy is untested."}, "notes": ["The band edges are the crystal's own, and leave out the face's states in the gap.", "The cut breaks 9.1 Zn–N (2.02 to 2.05 Å) and 4.5 In–N (2.16 Å) bonds per nm², for the two new faces together.", "The slab is bare and stoichiometric. A learned potential (PET-OMat) chose its cut and starting positions, from which r²SCAN relaxed it, with its middle held. A reconstruction may have been missed.", "The remaining notes are on the crystal's structure and ground state.", "The gap in r²SCAN is typically 20 to 30% too narrow, by our tests."], "structure": {"cell": {"a": 6.389, "b": 5.513, "c": 5.226}, "sites": [["Zn", "4b", 0.2477, 0.1694, 0], ["In", "2a", 0, 0.3476, 0.4986], ["P", "2a", 0, 0.6806, 0.0015], ["N", "2a", 0, 0.3912, 0.9101], ["N", "2a", 0, 0.6958, 0.3169], ["N", "4b", 0.2095, 0.8222, 0.8866]], "relaxed_in": "r²SCAN", "starting_structure": "a calculated one from the Alexandria database", "slab": {"atoms": 80, "thickness_A": 20.9, "surface_cell": {"a": 5.23, "b": 8.44, "gamma": 90.0}}}, "values": {"surface_energy_J_per_m2": 1.44, "ionisation_energy_eV": 4.86, "electron_affinity_eV": 3.01, "ionisation_energy_hse06_eV": 5.33, "electron_affinity_hse06_eV": 2.52, "gap_at_face_eV": 1.55, "filled_surface_states_above_valence_top_eV": 0.1, "empty_surface_states_below_conduction_bottom_eV": 0.2, "tensile_surface_stress_averaged_over_directions_N_per_m": -0.2, "outer_atoms_move_out_from_slab_middle_A": {"In": -0.2}}, "ground_state": {"method": "r²SCAN", "program": "dft", "energy_above_hull_meV_per_atom": 0, "magnetic_order": "none"}, "run_times": {"this_property": ["The learned potential PET-OMat, first guess at the structure, which DFT may not use (16 atoms): 8 s on 4 vCPUs (AMD EPYC).", "The learned potential PET-OMat, screening and relaxations of candidate slabs, 3 runs (at most 128 atoms): from 1.7 min (1 face) to 13 min (13 faces) on 16 vCPUs (AMD EPYC), summing to 18 min.", "r²SCAN relaxation in a fixed cell, 6 runs (cell with vacuum): from 17 s (32 atoms, 12 k-points, 5 steps) to 2.0 min (112 atoms, 8 k-points, 6 steps) on 16 vCPUs (AMD EPYC), summing to 4.8 min.", "r²SCAN single point, 6 runs: from 14 s (16 atoms, 80 k-points) to 43 s (32 atoms, 16 k-points, cell with vacuum) on 4 vCPUs (AMD EPYC), summing to 2.5 min.", "r²SCAN single point, 6 runs (cell with vacuum): from 21 s (48 atoms, 16 k-points) to 67 s (112 atoms, 8 k-points) on 16 vCPUs (AMD EPYC), summing to 3.8 min.", "r²SCAN single point with band energies, 3 runs (cell with vacuum): from 45 s (48 atoms, 16 k-points, bands at 22 k-points) to 3.0 min (112 atoms, 8 k-points, bands at 18 k-points) on 16 vCPUs (AMD EPYC), summing to 5.2 min.", "r²SCAN single point with band energies (16 atoms, 54 k-points, bands at 1 k-point): 9 s on 4 vCPUs (AMD EPYC).", "HSE06 single point with band energies (16 atoms, 54 k-points, bands at 2 k-points): 28 s on 16 vCPUs (AMD EPYC).", "HSE06 single point, 3 runs (cell with vacuum): from 2.1 min (32 atoms, 6 k-points) to 64 min (80 atoms, 3 k-points) on 16 vCPUs (AMD EPYC), summing to 77 min.", "Together these used 29 vCPU-hours.", "These runs were for 3 cuts of its faces together."]}}